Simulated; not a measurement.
{"series": "The ions of TaCl₅₋ₙ(OMe)ₙ, in the gas", "what_changes": "the number of Cl ligands that OMe replaces, n", "about": "These values are gathered from the members' own records, and the series may have further members that aren't given here. A pair of members is compared in the methods that have both. The methods disagree on it if two put it in opposite orders, each by more than any stated margin, and it's otherwise too close to tell if one is within that margin. Signs are counted likewise. A percentage is null where the mean size is within the margin. Agreement between methods doesn't show that they're right.", "quantities": [{"quantity": "the vertical ionisation energy, in eV", "methods_and_checks": ["Single points in PySCF, in a triple-zeta basis with diffuse functions (quadruple zeta for CCSD(T)), on ωB97X-D3(BJ) structures, with a shared spin–orbit shift and, unless the value is vertical, zero-point energy. A member may never have been made. The check that follows covers only the members that are marked as within it. On 24 measured vertical ionisation energies of transition metals' compounds (d⁰ and d¹⁰ halides and oxides, metallocenes and two carbonyls), ωB97M-V is off by a mean of 0.22 eV (2.3%), which passes the limit of 5% that was set beforehand, as do its trends."], "members": [{"member": "TaCl5", "ωB97M-V": 11.37, "PBE0-D3(BJ)": 10.91, "r²SCAN-D4": 10.59, "B2GP-PLYP-D3(BJ)": 11.3, "CCSD(T)": 11.32}, {"member": "TaCl4(OMe)", "ωB97M-V": 10.81, "PBE0-D3(BJ)": 10.48, "r²SCAN-D4": 10.18, "B2GP-PLYP-D3(BJ)": 10.71, "CCSD(T)": 10.8}, {"member": "Ta(OMe)5", "ωB97M-V": 9.7, "PBE0-D3(BJ)": 9.22, "r²SCAN-D4": 8.74, "B2GP-PLYP-D3(BJ)": 9.76}], "agreement": {"margin": 0.05, "all methods": {"on_each_member's_sign": {"agree": 3, "disagree": 0}, "on_each_pair's_order": {"agree": 3, "disagree": 0}}, "PBE0-D3(BJ) against ωB97M-V": {"on_each_member's_sign": {"agree": 3, "disagree": 0}, "on_each_pair's_order": {"agree": 3, "disagree": 0}, "mean_difference": -0.423, "mean_absolute_difference_as_percent_of_the_mean_size": 4.0, "mean_absolute_difference_in_changes_between_members_as_percent_of_their_mean_size": 9.0}, "r²SCAN-D4 against ωB97M-V": {"on_each_member's_sign": {"agree": 3, "disagree": 0}, "on_each_pair's_order": {"agree": 3, "disagree": 0}, "mean_difference": -0.79, "mean_absolute_difference_as_percent_of_the_mean_size": 7.4, "mean_absolute_difference_in_changes_between_members_as_percent_of_their_mean_size": 19.8}, "B2GP-PLYP-D3(BJ) against ωB97M-V": {"on_each_member's_sign": {"agree": 3, "disagree": 0}, "on_each_pair's_order": {"agree": 3, "disagree": 0}, "mean_difference": -0.0367, "mean_absolute_difference_as_percent_of_the_mean_size": 0.7, "mean_absolute_difference_in_changes_between_members_as_percent_of_their_mean_size": 9.6}, "CCSD(T) against ωB97M-V": {"on_each_member's_sign": {"agree": 2, "disagree": 0}, "on_each_pair's_order": {"agree": 1, "disagree": 0}, "mean_difference": -0.03, "mean_absolute_difference_as_percent_of_the_mean_size": 0.3, "mean_absolute_difference_in_changes_between_members_as_percent_of_their_mean_size": 7.1}}}, {"quantity": "the adiabatic ionisation energy, in eV", "methods_and_checks": ["Single points in PySCF, in a triple-zeta basis with diffuse functions (quadruple zeta for CCSD(T)), on ωB97X-D3(BJ) structures, with a shared spin–orbit shift and, unless the value is vertical, zero-point energy. A member may never have been made. Each ion has the lowest form that any start reached. Other isomers weren't searched for, and may lie lower. The check that follows covers only the members that are marked as within it. On 23 measured adiabatic ionisation energies of transition metals' compounds (small oxides, carbonyls, Cp compounds and three monofluorides), ωB97M-V is off by a mean of 0.22 eV (2.9%), which passes the limit of 5% that was set beforehand, as do its trends."], "members": [{"member": "TaCl5", "ωB97M-V": 10.29, "PBE0-D3(BJ)": 10.12, "r²SCAN-D4": 10.08, "B2GP-PLYP-D3(BJ)": 10.24, "CCSD(T)": 10.32}, {"member": "TaCl4(OMe)", "ωB97M-V": 9.79, "PBE0-D3(BJ)": 9.63, "r²SCAN-D4": 9.6, "B2GP-PLYP-D3(BJ)": 9.74, "CCSD(T)": 9.85}, {"member": "Ta(OMe)5", "ωB97M-V": 8.23, "PBE0-D3(BJ)": 8.08, "r²SCAN-D4": 8.05, "B2GP-PLYP-D3(BJ)": 8.24}], "agreement": {"margin": 0.05, "all methods": {"on_each_member's_sign": {"agree": 3, "disagree": 0}, "on_each_pair's_order": {"agree": 3, "disagree": 0}}, "PBE0-D3(BJ) against ωB97M-V": {"on_each_member's_sign": {"agree": 3, "disagree": 0}, "on_each_pair's_order": {"agree": 3, "disagree": 0}, "mean_difference": -0.16, "mean_absolute_difference_as_percent_of_the_mean_size": 1.7, "mean_absolute_difference_in_changes_between_members_as_percent_of_their_mean_size": 1.0}, "r²SCAN-D4 against ωB97M-V": {"on_each_member's_sign": {"agree": 3, "disagree": 0}, "on_each_pair's_order": {"agree": 3, "disagree": 0}, "mean_difference": -0.193, "mean_absolute_difference_as_percent_of_the_mean_size": 2.0, "mean_absolute_difference_in_changes_between_members_as_percent_of_their_mean_size": 1.5}, "B2GP-PLYP-D3(BJ) against ωB97M-V": {"on_each_member's_sign": {"agree": 3, "disagree": 0}, "on_each_pair's_order": {"agree": 3, "disagree": 0}, "mean_difference": -0.03, "mean_absolute_difference_as_percent_of_the_mean_size": 0.4, "mean_absolute_difference_in_changes_between_members_as_percent_of_their_mean_size": 2.9}, "CCSD(T) against ωB97M-V": {"on_each_member's_sign": {"agree": 2, "disagree": 0}, "on_each_pair's_order": {"agree": 1, "disagree": 0}, "mean_difference": 0.045, "mean_absolute_difference_as_percent_of_the_mean_size": 0.4, "mean_absolute_difference_in_changes_between_members_as_percent_of_their_mean_size": 6.0}}}, {"quantity": "the adiabatic electron affinity, in eV", "methods_and_checks": ["Single points in PySCF, in a triple-zeta basis with diffuse functions (quadruple zeta for CCSD(T)), on ωB97X-D3(BJ) structures, with a shared spin–orbit shift and, unless the value is vertical, zero-point energy. A member may never have been made. Each ion has the lowest form that any start reached. Other isomers weren't searched for, and may lie lower. The check that follows covers only the members that are marked as within it. On 36 measured adiabatic electron affinities of transition metals' compounds (mostly oxides and carbonyls, with only two halides), ωB97M-V is off by a mean of 0.20 eV (9.8%), which passes the limit of 12% that was set beforehand, as do its trends."], "members": [{"member": "TaCl5", "ωB97M-V": 2.74, "PBE0-D3(BJ)": 2.5, "r²SCAN-D4": 2.35, "B2GP-PLYP-D3(BJ)": 2.47, "CCSD(T)": 2.59}, {"member": "TaCl4(OMe)", "ωB97M-V": 2.27, "PBE0-D3(BJ)": 2.03, "r²SCAN-D4": 1.88, "B2GP-PLYP-D3(BJ)": 1.98, "CCSD(T)": 2.11}, {"member": "Ta(OMe)5", "note": "In ωB97M-V the anion lies above the neutral and a free electron, so it's at best metastable.", "ωB97M-V": -0.16, "PBE0-D3(BJ)": -0.3, "r²SCAN-D4": -0.38, "B2GP-PLYP-D3(BJ)": -0.42}], "agreement": {"margin": 0.05, "all methods": {"on_each_member's_sign": {"agree": 3, "disagree": 0}, "on_each_pair's_order": {"agree": 3, "disagree": 0}}, "PBE0-D3(BJ) against ωB97M-V": {"on_each_member's_sign": {"agree": 3, "disagree": 0}, "on_each_pair's_order": {"agree": 3, "disagree": 0}, "mean_difference": -0.207, "mean_absolute_difference_as_percent_of_the_mean_size": 12.0, "mean_absolute_difference_in_changes_between_members_as_percent_of_their_mean_size": 3.4}, "r²SCAN-D4 against ωB97M-V": {"on_each_member's_sign": {"agree": 3, "disagree": 0}, "on_each_pair's_order": {"agree": 3, "disagree": 0}, "mean_difference": -0.333, "mean_absolute_difference_as_percent_of_the_mean_size": 19.3, "mean_absolute_difference_in_changes_between_members_as_percent_of_their_mean_size": 5.9}, "B2GP-PLYP-D3(BJ) against ωB97M-V": {"on_each_member's_sign": {"agree": 3, "disagree": 0}, "on_each_pair's_order": {"agree": 3, "disagree": 0}, "mean_difference": -0.273, "mean_absolute_difference_as_percent_of_the_mean_size": 15.9, "mean_absolute_difference_in_changes_between_members_as_percent_of_their_mean_size": 1.0}, "CCSD(T) against ωB97M-V": {"on_each_member's_sign": {"agree": 2, "disagree": 0}, "on_each_pair's_order": {"agree": 1, "disagree": 0}, "mean_difference": -0.155, "mean_absolute_difference_as_percent_of_the_mean_size": 6.2, "mean_absolute_difference_in_changes_between_members_as_percent_of_their_mean_size": 2.1}}}, {"quantity": "the peak of the total cross section for ionisation by electrons, in Å²", "methods_and_checks": ["The binary-encounter-Bethe (BEB) model, on PySCF's Hartree–Fock orbitals with its threshold moved to DFT's ionisation energy, or on G₀W₀'s levels from ωB97X-D3(BJ). Both have core potentials beyond Ne. On 1 measured peak cross section of a transition metal's compound, BEB on Hartree–Fock's levels is off by 0.30 Å² (2.0%), but that is too few to judge."], "members": [{"member": "TaCl5", "BEB on Hartree–Fock's levels": 18.2, "BEB on G₀W₀'s levels": 21.0}, {"member": "TaCl4(OMe)", "BEB on Hartree–Fock's levels": 19.3, "BEB on G₀W₀'s levels": 22.6}, {"member": "Ta(OMe)5", "BEB on Hartree–Fock's levels": 25.3, "BEB on G₀W₀'s levels": 29.6}], "agreement": {"BEB on G₀W₀'s levels against BEB on Hartree–Fock's levels": {"on_each_member's_sign": {"agree": 3, "disagree": 0}, "on_each_pair's_order": {"agree": 3, "disagree": 0}, "mean_difference": 3.47, "mean_absolute_difference_as_percent_of_the_mean_size": 16.6, "mean_absolute_difference_in_changes_between_members_as_percent_of_their_mean_size": 21.1}}}, {"quantity": "the mean static electronic polarisability, in Å³", "methods_and_checks": ["ωB97M-V without its VV10 term, in PySCF, with all electrons in x2c-TZVPPall and diffuse functions. The polarisability is the electronic part alone, from the dipole in small static fields. The check that follows covers only the members that are marked as within it. On 16 measured polarisabilities (of hydrides, halides, three metallocenes and OsO4), ωB97M-V is off by a mean of 0.31 Å³ (3.6%), which passes the limit of 6% that was set beforehand, as do its trends."], "members": [{"member": "TaCl5", "ωB97M-V": 17.2}, {"member": "TaCl4(OMe)", "ωB97M-V": 17.7}, {"member": "Ta(OMe)5", "ωB97M-V": 19.7}]}]}